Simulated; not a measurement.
{"formula": "Li2TiSiO5", "space_group": "P4/nmm", "property": "effective masses", "method": {"name": "r²SCAN without spin–orbit coupling or phonons, as the bare bands' conductivity masses, averaged over each edge's carriers at 300 K", "program": "The DFT code and BoltzTraP2 26.3.1"}, "notes": ["A carrier's mass is the harmonic mean over directions.", "The distance to the next band is the least at one k-point, among the states within 0.1 eV of the edge.", "The remaining notes are on the crystal's structure and ground state.", "In a wide-gap oxide of Ti, V, Nb, Ta, Mo or W, the gap in r²SCAN is typically 0 to 15% below the measured edge of absorption, by our tests."], "caution": "Some of these results are doubtful; see the notes after them.", "structure": {"origin_choice": 2, "cell": {"a": 6.426, "c": 4.394}, "sites": [["Li", "4d", 0, 0, 0], ["Ti", "2c", 0.25, 0.25, 0.4035], ["Si", "2b", 0.75, 0.25, 0.5], ["O", "2c", 0.25, 0.25, 0.792], ["O", "8i", 0.25, 0.5449, 0.2824]], "relaxed_in": "r²SCAN", "starting_structure": "a calculated one from the Materials Project"}, "values": {"electron_mass_mₑ": 3.1, "electron_masses_by_direction_mₑ": {"in the ab plane": 2.3, "along c": 8.6}, "electron_density_of_states_mass_mₑ": 4.9, "effective_density_of_conduction_states_at_300_K_per_cm3": 2.7e+20, "conduction_bottom_at": "M", "distance_to_the_next_conduction_band_eV": 0.0, "hole_mass_mₑ": 1.6, "hole_masses_by_direction_mₑ": {"in the ab plane": 1.3, "along c": 3.0}, "hole_density_of_states_mass_mₑ": 1.7, "effective_density_of_valence_states_at_300_K_per_cm3": 5.5e+19, "valence_top_at": "Γ", "distance_to_the_next_valence_band_eV": 0.62}, "ground_state": {"method": "r²SCAN", "program": "dft", "energy_above_hull_meV_per_atom": 0, "magnetic_order": "none"}, "notes_on_the_results": {"notes": ["Two bands meet at the conduction bottom."], "on_the_method": {"known_error": "We have no test on bands as narrow as its electrons', whose masses depend strongly on the functional, and whose real carriers often hop as small polarons, while in our tests the holes' masses of nine semiconductors were 13% off HSE06's."}}, "run_times": {"this_property": ["r²SCAN single point with band energies, 2 runs (18 atoms, 48 k-points): 11 s (bands at 54 k-points) and 13 s (bands at 42 k-points) on 4 vCPUs (AMD EPYC).", "r²SCAN single point with band energies, 3 runs (18 atoms, 48 k-points): from 8 s (bands at 176 k-points) to 14 s (bands at 320 k-points) on 16 vCPUs, summing to 31 s.", "BoltzTraP2, band interpolation and Boltzmann transport (18 atoms, 4 bands, 232 irreducible k-points): 5 s on 4 vCPUs (AMD EPYC).", "Together these used 10 vCPU-minutes."]}}